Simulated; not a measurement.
{"formula": "Sc2In4O9", "space_group": "P-3c1", "property": "effective masses", "method": {"name": "r²SCAN without spin–orbit coupling or phonons, as the bare bands' conductivity masses, averaged over each edge's carriers at 300 K", "program": "The DFT code and BoltzTraP2 26.3.1", "known_error": "In our tests against HSE06 with spin–orbit coupling, r²SCAN's mean masses were 8% off for the electrons of 12 semiconductors and 13% off for the holes of nine, which were mostly too light."}, "notes": ["A carrier's mass is the harmonic mean over directions.", "The distance to the next band is the least at one k-point, among the states within 0.1 eV of the edge.", "The remaining notes are on the crystal's structure and ground state.", "The gap in r²SCAN is typically 20 to 30% too narrow, by our tests."], "values": {"electron_mass_mₑ": 0.33, "electron_masses_by_direction_mₑ": {"in the ab plane": 0.32, "along c": 0.36}, "electron_density_of_states_mass_mₑ": 0.32, "effective_density_of_conduction_states_at_300_K_per_cm3": 4.6e+18, "conduction_bottom_at": "Γ", "distance_to_the_next_conduction_band_eV": 0.82, "hole_mass_mₑ": 2.1, "hole_masses_by_direction_mₑ": {"in the ab plane": 2.0, "along c": 2.3}, "hole_density_of_states_mass_mₑ": 3.0, "effective_density_of_valence_states_at_300_K_per_cm3": 1.3e+20, "valence_top_at": "K", "distance_to_the_next_valence_band_eV": 0.0}, "structure": {"cell": {"a": 5.441, "c": 14.524}, "sites": [["Sc", "4c", 0, 0, 0.1448], ["In", "4d", "1/3", "2/3", 0.0233], ["In", "4d", "1/3", "2/3", 0.3096], ["O", "6f", 0.2903, 0, 0.25], ["O", "12g", 0.0359, 0.3604, 0.9161]], "relaxed_in": "r²SCAN", "starting_structure": "a calculated one from the Alexandria database"}, "ground_state": {"method": "r²SCAN", "program": "dft", "energy_above_hull_meV_per_atom": 41, "magnetic_order": "none"}, "run_times": {"this_property": ["r²SCAN single point with band energies, 6 runs (30 atoms, 36 k-points): from 7 s (bands at 19 k-points) to 48 s (bands at 320 k-points) on 16 vCPUs (AMD EPYC), summing to 2.9 min.", "BoltzTraP2, band interpolation and Boltzmann transport (30 atoms, 13 bands, 436 irreducible k-points): 11 s on 4 vCPUs (Intel Xeon).", "Together these used 47 vCPU-minutes."]}}